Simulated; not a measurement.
{"formula": "Ba2TiS4", "space_group": "P2_1/m", "property": "orbital make-up of the electronic states", "method": {"name": "r²SCAN+rVV10, with Löwdin's projections of the states", "program": "our DFT code", "known_error": "In our tests on 61 crystals, our DFT code and VASP agreed within 0.05 eV on a centre and 1 point on a share nine times in ten, but another choice of orbitals often changes a share by 10 to 60% of itself, and typically moves a centre by 0.1 eV, or by 0.3 for an early metal's d and 0.7 for a metal's p."}, "notes": ["Our DFT code projects the states on free atoms' orbitals, made orthogonal by Löwdin's method, and our own script averages over energy, so counts and shares are approximate.", "A shell's centre is the mean energy of the middle 80% of its filled states, over all its element's atoms, and its marks are the means around their 10% and 90% points. Its count includes its share of the bonds, so a formally empty shell has one too.", "Energies are from the valence-band top, and states are counted down to −17 eV. A shell may have gaps between its marks, so its centre is a mean and needn't be a level. Weight in a distant band can pull a mark far out, and the centre too.", "The shares of the highest filled and the lowest empty state are means over any states that are degenerate with them. Those within 0.3 eV can differ, since a flatter band nearby can outweigh that state.", "The rest of the states lies in shells that aren't named, such as most elements' outer s, or in no orbital, as between the atoms. Most metals' empty p shells aren't projected on, so their neighbours' counts and shares take in part of that weight.", "The empty d shell of Ba is projected on for the shares, and not for the counts.", "The d shell of Ba is wide enough to take in part of the neighbours' states, so its weight in the filled states can be too high.", "These states are calculated without spin–orbit coupling, which would split Ba 5p.", "The remaining notes are on the crystal's structure and ground state.", "The gap in r²SCAN+rVV10 is typically 20 to 30% too narrow, by our tests."], "values": {"filled_shells": {"Ba 5p": {"electrons_per_atom": 6.0, "centre_eV": -11.8, "lower_mark_eV": -12.5, "upper_mark_eV": -10.7}, "Ti 3d": {"electrons_per_atom": 2.7, "centre_eV": null, "lower_mark_eV": null, "upper_mark_eV": -0.9}, "S 3p": {"electrons_per_atom": 5.0, "centre_eV": -1.44, "lower_mark_eV": -2.5, "upper_mark_eV": -0.4}}, "shares_within_0.3_eV_of_the_valence_band_top_percent": {"S 3p": 89, "Ba 5d": 6, "Ti 3d": 3, "the rest": 2}, "shares_within_0.3_eV_of_the_conduction_band_bottom_percent": {"Ti 3d": 65, "Ba 5d": 16, "S 3p": 13, "the rest": 6}, "shares_of_the_highest_filled_state_percent": {"S 3p": 92, "Ti 3d": 3, "Ba 5d": 3, "the rest": 2}, "shares_of_the_lowest_empty_state_percent": {"Ti 3d": 68, "Ba 5d": 17, "S 3p": 8, "the rest": 6}}, "structure": {"cell": {"a": 6.809, "b": 6.763, "c": 8.972, "beta": 109.54}, "sites": [["Ba", "2e", 0.2054, 0.25, 0.0388], ["Ba", "2e", 0.299, 0.25, 0.5794], ["Ti", "2e", 0.791, 0.25, 0.2116], ["S", "2e", 0.5777, 0.25, 0.3582], ["S", "2e", 0.63, 0.25, 0.9462], ["S", "4f", -0.0097, 0.0059, 0.7241]], "relaxed_in": "r²SCAN+rVV10", "starting_structure": "a calculated one from the Alexandria database"}, "ground_state": {"method": "r²SCAN+rVV10", "program": "our DFT code", "energy_above_hull_meV_per_atom": 0, "magnetic_order": "none"}, "notes_on_the_results": {"notes": ["Part of Ti 3d lies far down, among the s bands, which pull its lower mark down to −6.0 eV, and can pull its centre too, which comes out at −1.72 eV, so neither is given as a value.", "The highest energy at which Ba 5p holds most of the states is −11.51 eV, with no empty range between that and the next filled states."]}, "run_times": {"this_property": ["Our DFT code, r²SCAN+rVV10 single point with density of states, 2 runs (14 atoms, 48 k-points, 504-point k-mesh for the density of states): 45 to 46 s each on 16 vCPUs (AMD EPYC).", "Of these, the runs added for the analysis of the shells (methods run: r²SCAN+rVV10) used 12 vCPU-minutes.", "Of these, the runs added for the analysis of the band edges (methods run: r²SCAN+rVV10) used 12 vCPU-minutes.", "A calculation may also rest on runs that weren't added for it."]}}